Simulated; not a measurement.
{"formula": "CaCrSi2O6", "space_group": "C2/c", "property": "band gap and magnetic moments under pressure", "method": {"name": "r²SCAN+U (U = 1 eV on Cr), from cells of slightly less and more volume with the shape and atoms relaxed, at 0 K", "program": "dft", "known_error": "In our tests of r²SCAN on nine mostly stiff crystals without moments, the gap's dE/d ln V was on average 1.0 eV from the measured one and its dE/dP 7 meV per GPa, though a soft crystal's error per GPa can be many times that, and those tests say nothing of a magnet's slopes."}, "notes": ["The remaining notes are on the crystal's structure and ground state.", "In our tests on oxides, the gap in r²SCAN with a U missed measured ones by 0.5 eV on average, and was about as often too wide as too narrow.", "r²SCAN+U can choose the wrong magnetic order, or give one to a crystal that really has none."], "caution": "Some of these results are doubtful; see the notes after them.", "values": {"gap_slope_with_pressure_meV_per_GPa": -22.9, "gap_slope_with_log_volume_eV": 2.27, "least_direct_gap_slope_with_log_volume_eV": 2.39, "log_moment_slope_with_log_volume": 0.1, "hydrostatic_bulk_modulus_GPa": 99.0}, "structure": {"cell": {"a": 9.955, "b": 9.253, "c": 5.216, "beta": 106.08}, "sites": [["Ca", "4e", 0, 0.1978, 0.25], ["Cr", "4e", 0, 0.5946, 0.25], ["Si", "8f", 0.2145, 0.0925, 0.7749], ["O", "8f", 0.1171, 0.4044, 0.137], ["O", "8f", 0.1386, 0.2408, 0.6736], ["O", "8f", 0.1548, 0.0217, 0.0164]], "relaxed_in": "r²SCAN+U (U = 1 eV on Cr)", "starting_structure": "a calculated one from the Materials Project"}, "ground_state": {"method": "r²SCAN+U", "program": "dft", "energy_above_hull_meV_per_atom": 77, "band_gap_eV": 1.63, "magnetic_order": "antiferromagnetic"}, "notes_on_the_results": {"notes": ["With 2% less and more volume (steps of 0.02 in ln V), and the shape and atoms relaxed, in the same magnetic order, the pressure changes by +2.14 and −1.82 GPa, which is a bulk modulus of 99.0 GPa. Each 1% of volume changes a by 0.34%, b by 0.41% and c by 0.38%, and the angles too.", "The r²SCAN+U gap changes by −49 meV when squeezed and by +42 meV when stretched, so dE/d ln V is 2.27 eV and dE/dP is −22.9 meV per GPa.", "The least direct gap changes by −49 meV when squeezed and by +47 meV when stretched, so its dE/d ln V is 2.39 eV and its dE/dP is −24.1 meV per GPa.", "The integral of the spin density's size, which is 0.40 μB per atom, changes by −0.20% when squeezed and by +0.19% when stretched, so d ln m/d ln V is 0.10.", "In this method a strain lowers the structure's energy, so it is mechanically unstable, and these results are for it with its symmetry kept.", "The remaining notes are on the crystal's structure and ground state.", "The lowest calculated mixture of competing phases rests on the fitted energy of Cr, with which that metal's compounds are usually off by 0.1 eV for each of its atoms, and seldom by over 0.3. Alloys and other metal-rich compounds of Cr are left out in r²SCAN+U, and one of them might lower the mixture."]}, "run_times": {"this_property": ["r²SCAN+U relaxation in a fixed cell, 7 runs (40 atoms, 84 k-points, spin-polarised): from 74 s (4 steps) to 4.2 min (6 steps) on 16 vCPUs (Intel Xeon), summing to 16 min.", "r²SCAN+U single point with band energies, 3 runs (40 atoms, 84 k-points, bands at 57 k-points, spin-polarised): 99 s to 2.0 min each on 16 vCPUs (Intel Xeon), summing to 5.5 min.", "Together these used 5.6 vCPU-hours."]}}